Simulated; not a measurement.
{"formula": "Pd2Pt3Sn2", "space_group": "C2/m", "property": "orbital make-up of the electronic states", "method": {"name": "r²SCAN, with Löwdin's projections of the states", "program": "our DFT code", "known_error": "In our tests on 61 crystals, our DFT code and VASP agreed within 0.05 eV on a centre and 1 point on a share nine times in ten, but another choice of orbitals often changes a share by 10 to 60% of itself, and typically moves a centre by 0.1 eV, or by 0.3 for an early metal's d and 0.7 for a metal's p."}, "notes": ["Our DFT code projects the states on free atoms' orbitals, made orthogonal by Löwdin's method, and our own script averages over energy, so counts and shares are approximate.", "A shell's centre is the mean energy of the middle 80% of its filled states, over all its element's atoms, and its marks are the means around their 10% and 90% points. Its count includes its share of the bonds, so a formally empty shell has one too.", "Energies are from the Fermi level, and states are counted down to −12 eV, or −17 for Sn 5s and Sn 5p. A shell may have gaps between its marks, so its centre is a mean and needn't be a level. Weight in a distant band can pull a mark far out, and the centre too.", "Densities of states are of both spins, and are converged to about 5%, except beside narrow peaks and in dips. Those at the Fermi level are averaged over about 0.1 eV, so beside a steep edge they take in its tail.", "The rest of the states lies in shells that aren't named, such as most elements' outer s, or in no orbital, as between the atoms. Most metals' empty p shells aren't projected on, so their neighbours' counts and shares take in part of that weight.", "These states are calculated without spin–orbit coupling, which would split Pt 5d and Sn 5p."], "structure": {"cell": {"a": 8.693, "b": 3.992, "c": 7.993, "beta": 117.49}, "sites": [["Pd", "4i", 0.2433, 0, 0.8663], ["Pt", "2a", 0, 0, 0], ["Pt", "4i", 0.2529, 0, 0.3788], ["Sn", "4i", 0.5013, 0, 0.2613]], "relaxed_in": "r²SCAN", "starting_structure": "a calculated one from the Alexandria database"}, "values": {"filled_shells": {"Pd 4d": {"electrons_per_atom": 9.3, "centre_eV": -3.07, "lower_mark_eV": -5.2, "upper_mark_eV": -1.3}, "Pt 5d": {"electrons_per_atom": 9.1, "centre_eV": -3.14, "lower_mark_eV": -5.3, "upper_mark_eV": -1.1}, "Sn 5s": {"electrons_per_atom": 1.4, "centre_eV": -8.17, "lower_mark_eV": -9.9, "upper_mark_eV": -2.0}, "Sn 5p": {"electrons_per_atom": 2.5, "centre_eV": -4.28, "lower_mark_eV": -6.5, "upper_mark_eV": -0.9}}, "states_at_the_fermi_level_per_eV_per_atom": 0.41, "mean_states_per_eV_per_atom_in_ranges_from_the_fermi_level": {"−1.5 to 0 eV": 0.8, "−0.3 to 0 eV": 0.49, "0 to 0.3 eV": 0.35, "0 to 1.5 eV": 0.36}, "shares_at_the_fermi_level_percent": {"Pt 5d": 39, "Pd 4d": 23, "Sn 5p": 22, "Sn 5s": 5, "the rest": 11}, "states_at_the_fermi_level_per_eV_per_atom_of_its_element": {"Pd 4d": 0.33, "Pt 5d": 0.38, "Sn 5s": 0.068, "Sn 5p": 0.32}}, "ground_state": {"method": "r²SCAN", "program": "our DFT code", "energy_above_hull_meV_per_atom": 71, "magnetic_order": "none"}, "notes_on_the_results": {"notes": ["Within 1.5 eV of the Fermi level the density of states, per eV and atom and averaged over about 0.1 eV, is highest (1.57) at the lower end of that range. Within 1.5 eV of the Fermi level it is lowest (0.32) at +0.50 eV."]}, "run_times": {"this_property": ["Our DFT code, r²SCAN single point with density of states (7 atoms, 10×10×10 k-mesh, 19×19×19 k-mesh for the density of states): 65 s on 16 vCPUs (AMD EPYC)."]}}